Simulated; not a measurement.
{"formula": "NaIn2NpBr6", "space_group": "R3", "property": "magnetic ground state among collinear orders", "method": {"name": "r²SCAN+rVV10", "program": "dft", "known_error": "On compounds of Ce, Yb and the actinides in our tests, it told rightly whether a magnet has a net moment or is an antiferromagnet in 29 of 41, and gave moments to 30 of 43 that have no magnetic order."}, "notes": ["The moments are spins alone, and a site's is that within a sphere whose radius is about 0.4 of its atom's shortest bond.", "The values with spin–orbit coupling rest on a further run, with no atom moved and the spins started along c. All the others leave it out. A small change in an actinide's spin doesn't show that the coupling matters little.", "A partly filled 5f shell has several states in r²SCAN, and a calculation can end in one that is up to 0.1 eV per atom above the lowest, with another gap and another ranking of the magnetic orders.", "The moments on neptunium are the spins alone, without the orbital moment, which opposes the spin and is usually as large or larger. The real moments on neptunium, and their order, may be quite different, or they may vanish.", "r²SCAN puts the filled 5f levels of neptunium too high and the empty ones too low, so the real gap may be much wider than r²SCAN's, as it was by 1.5 to 2 eV in our tests of three dioxides."], "caution": "Some of these results are doubtful; see the notes after them.", "structure": {"cell": {"a": 7.923, "c": 19.165}, "sites": [["Na", "3a", 0, 0, 0], ["In", "3a", 0, 0, 0.2196], ["In", "3a", 0, 0, 0.7252], ["Np", "3a", 0, 0, 0.5051], ["Br", "9b", 0.0102, 0.5926, 0.7615], ["Br", "9b", 0.0259, 0.4138, 0.2674]], "relaxed_in": "r²SCAN+rVV10", "starting_structure": "a calculated one from the Alexandria database"}, "values": {"magnetic_order": "ferromagnetic", "kind_of_order_is_decided_in_this_method": false, "net_moment_μB_per_formula_unit": 4.0, "magnetisation_T": 0.13, "site_moments_μB": {"Np": 3.75}, "with_spin_orbit": {"sizes_of_spin_moments_μB": {"Np": 3.61}, "net_spin_moment_μB_per_formula_unit": 3.88}, "without_it_on_the_same_k_points": {"sizes_of_spin_moments_μB": {"Np": 3.75}, "net_spin_moment_μB_per_formula_unit": 4.0}, "list_of_orders": [{"order": "parallel spins", "energy_meV_per_magnetic_atom": 0}, {"order": "spins opposed in 1/3 of the Np–Np pairs at 7.86 Å", "energy_meV_per_magnetic_atom": 0.1}, {"order": "spins opposed in 2/3 of the Np–Np pairs at 7.86 Å", "energy_meV_per_magnetic_atom": 0.2}, {"order": "spins opposed in all of the Np–Np pairs at 7.86 Å", "energy_meV_per_magnetic_atom": 0.3}]}, "ground_state": {"method": "r²SCAN+rVV10", "program": "dft", "energy_above_hull_meV_per_atom": 61}, "notes_on_the_results": {"notes": ["By their coarse meshes of k-points, the list's energies can be several meV off.", "The magnetic order is undecided, since the lowest states are too close to rank with confidence. One of them has opposed spins and no net moment, and the values are for another. The spins lie 7.9 Å or more apart and hardly couple, so they would be paramagnetic at all but the lowest temperatures.", "This is the lowest state found from four collinear starts. The list's distances and energies, per Np, are from rougher runs with fewer k-points, on the structure relaxed from parallel spins. With the full k-points, and relaxed only where that promised a gain, the best other state lies 0.2 meV per Np higher."]}}